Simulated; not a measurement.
{"formula": "BiAl(BO3)2", "space_group": "C2", "property": "elastic stiffness", "method": {"name": "r²SCAN, from the stresses under strains of about 1% with the atoms relaxed, at 0 K", "program": "dft", "known_error": "In our tests of r²SCAN on semiconductors and insulators without moments, the bulk modulus was typically 6% from the measured one (167 crystals), and the shear modulus 4%, mostly too high (57)."}, "notes": ["The constants are the independent ones, in Voigt's notation, with x along a and y in the plane of a and b.", "The first three moduli are a polycrystal's, as Hill's means of Reuss's and Voigt's bounds, and they give the sound speeds and the Debye temperature. The hydrostatic bulk modulus is a single crystal's, in the limit of zero pressure. The minimum conductivity is Cahill's estimate of what vibrations alone would carry in the same solid fully disordered, at high temperature, and isn't the crystal's.", "An elastically stable crystal can still have unstable vibrations.", "The values leave out spin–orbit coupling.", "The remaining notes are on the crystal's structure and ground state.", "With spin–orbit coupling a gap in r²SCAN is usually too narrow, so it needn't be nearer the real one than the gap without."], "caution": "Some of these results are doubtful; see the notes after them.", "structure": {"cell": {"a": 7.521, "b": 5.416, "c": 6.883, "beta": 105.89}, "sites": [["Bi", "2a", 0, 0, 0], ["Al", "2b", 0, 0.7325, 0.5], ["B", "4c", 0.2474, 0.5785, 0.2807], ["O", "4c", 0.1011, 0.9245, 0.7102], ["O", "4c", 0.1571, 0.5525, 0.4228], ["O", "4c", 0.2059, 0.7332, 0.1169]], "relaxed_in": "r²SCAN", "starting_structure": "a calculated one, made by putting other elements into a structure from the Materials Project or the Crystallography Open Database and relaxing it with the learned potential PET-OMat"}, "values": {"bulk_modulus_GPa": 29.5, "shear_modulus_GPa": 20.4, "young_modulus_GPa": 49.7, "poisson_ratio": 0.22, "elastically_stable": true, "elastic_constants_GPa": {"C11": 137, "C12": 34.0, "C13": 54.0, "C22": 23.9, "C23": -0.7, "C33": 89.8, "C44": 7.6, "C55": 67.2, "C66": 36.8, "C15": -53.6, "C25": 8.1, "C35": -50.7, "C46": -3.6}, "density_g_per_cm3": 4.35, "hydrostatic_bulk_modulus_GPa": 11.7, "bulk_modulus_bounds_GPa": [11.7, 47.3], "shear_modulus_bounds_GPa": [7.5, 33.2], "universal_anisotropy_index": 20, "bulk_over_shear_modulus": 1.45, "young_moduli_along_x_y_z_GPa": [22.8, 5.6, 49.6], "linear_compressibilities_along_x_y_z_per_TPa": [-36.2, 103, 18.1], "longitudinal_sound_speed_km_per_s": 3.61, "transverse_sound_speed_km_per_s": 2.16, "mean_sound_speed_km_per_s": 2.39, "debye_temperature_K": 299, "minimum_lattice_thermal_conductivity_W_per_m_K": 0.78}, "ground_state": {"method": "r²SCAN", "program": "dft", "energy_above_hull_meV_per_atom": 26, "magnetic_order": "none"}, "notes_on_the_results": {"notes": ["The crystal is so anisotropic that its polycrystal's moduli are only a rough guide.", "The remaining notes are on the crystal's structure and ground state.", "Without spin–orbit coupling, a wide gap in r²SCAN of an oxide of Bi is typically within about 10% of the measured edge of absorption."]}, "run_times": {"this_property": ["r²SCAN relaxation in a fixed cell for the elastic constants, 8 runs (10 atoms, 144 k-points): from 9 s (6 steps) to 13 s (5 steps) on 16 vCPUs (AMD EPYC), summing to 85 s.", "r²SCAN relaxation in a fixed cell for the elastic constants (10 atoms, 144 k-points, 2 steps): 9 s on 4 vCPUs (AMD EPYC 9R45).", "Together these used 23 vCPU-minutes."]}}